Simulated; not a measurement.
{"formula": "SrPdCuSb2", "space_group": "I-4m2", "property": "plasma frequency and Fermi velocity", "method": {"name": "r²SCAN", "program": "The DFT code and BoltzTraP2 26.3.1", "known_error": "In our tests on 28 metals, its plasma frequencies missed the measured ones by 13% in the median and were mostly too high, most of all in the magnets Fe and FeSn, at 1.7 and 2.6 times the measured."}, "notes": ["BoltzTraP2 interpolated the bands from 399 irreducible k-points. The sums over the Fermi surface are at 300 K, without spin–orbit coupling. The plasma frequency is Drude's, unscreened. All electrons are taken to have one mean free path λ, which isn't calculated. Correlations that make electrons heavier are left out."], "values": {"plasma_frequency_eV": 4.24, "rms_fermi_velocity_1e5_m_per_s": 7.96, "resistivity_times_mean_free_path_1e-16_ohm_m2": 22.2, "lowest_plasma_frequency_eV": 4.07, "highest_plasma_frequency_eV": 4.32, "resistivity_times_mean_free_path_along_best_axis_1e-16_ohm_m2": 21.7, "resistivity_times_mean_free_path_along_worst_axis_1e-16_ohm_m2": 23.2}, "structure": {"cell": {"a": 4.558, "c": 11.207}, "sites": [["Sr", "2a", 0, 0, 0], ["Pd", "2c", 0, 0.5, 0.25], ["Cu", "2d", 0, 0.5, 0.75], ["Sb", "4e", 0, 0, 0.3707]], "relaxed_in": "r²SCAN", "starting_structure": "a calculated one from the Alexandria database"}, "ground_state": {"method": "r²SCAN", "program": "dft", "energy_above_hull_meV_per_atom": 37, "magnetic_order": "none"}, "notes_on_the_results": {"notes": ["The plasma frequency is 4.32 eV in the ab plane and 4.07 along c, with a root mean square of 4.24. On their own k-mesh, these sums have 0.25 states per eV and atom at the Fermi level.", "The resistivity times λ is 21.7 × 10⁻¹⁶ Ω m² in the ab plane and 23.2 along c, with a harmonic mean of 22.2."]}, "run_times": {"this_property": ["r²SCAN single point with band energies, 4 runs (5 atoms, 400 k-points): from 39 s (bands at 320 k-points) to 44 s (bands at 161 k-points) on 4 vCPUs, summing to 2.8 min.", "r²SCAN single point with band energies (5 atoms, 400 k-points, bands at 399 k-points): 21 s on 16 vCPUs (Intel Xeon).", "BoltzTraP2, band interpolation and Boltzmann transport, 3 runs (5 atoms, 4 bands): from 7 s (66 irreducible k-points) to 8 s (399 irreducible k-points) on 4 vCPUs (Intel Xeon), summing to 23 s.", "Together these used 18 vCPU-minutes."]}}